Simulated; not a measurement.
{"formula": "PuFeC2", "space_group": "P4/nmm", "property": "electric field gradients and quadrupole couplings", "method": {"name": "r²SCAN", "program": "dft", "known_error": "In our tests on 74 crystals, none a known magnet or with a U, 83 quadrupole couplings lay typically 10% from the measured ones, but small ones can be far off, and in four salts with nearly degenerate d orbitals Fe's Mössbauer splittings were mostly 1.6 to 3 times too large."}, "notes": ["The gradients are for atoms at rest. Vzz is the tensor's principal value of largest size. A site's number counts its element's sites in the structure's order.", "Spin–orbit coupling is left out, which can move the gradients at and beside Pu. In our tests it moved some heavy elements' by next to nothing, and Bi's in Bi₂Se₃ by over half.", "The gradients are those of the magnetic state, whose order, uneven filling of the orbitals or slight distortion can give a site a gradient or an asymmetry that the structure's symmetry forbids. Where it makes a site's atoms differ, the largest is given.", "The remaining notes are on the crystal's structure and ground state.", "A real form can lie above another if it is made at high pressure or temperature. DFT can also misrank two forms, as r²SCAN puts rutile above anatase, and hcp Co above bcc.", "r²SCAN puts the magnetic metals Cr, Fe and Co too low in energy beside many of their compounds, so one that has been made can seem unstable, most of all where that element is among its competing phases.", "A partly filled 5f shell has several states in r²SCAN, and a calculation can end in one that is up to 0.1 eV per atom above the lowest, with another gap and another ranking of the magnetic orders. In our tests, r²SCAN's volumes for metals with moments on plutonium ran from 6% too small to 10% too large.", "The ground state's moments on plutonium are the spins alone, without the orbital moments that spin–orbit coupling brings. The real moments on plutonium, and their order, may be quite different, and in many such metals they vanish.", "DFT can miss strong correlation in the 5f bands of plutonium, so the real states at the Fermi level may be quite different.", "r²SCAN can give a metal moments that are too large, or that the real one lacks, and can choose the wrong order."], "caution": "Some of these results are doubtful; see the notes after them.", "values": {"sites": {"Pu": {"Vzz_1e21_V_per_m2": null}, "Fe": {"Vzz_1e21_V_per_m2": 1.66, "asymmetry": 0.81}, "C1": {"Vzz_1e21_V_per_m2": -0.96, "asymmetry": 0.04, "Vzz_axis": "along c (towards a neighbouring C)"}, "C2": {"Vzz_1e21_V_per_m2": -1.54, "asymmetry": 0.01, "Vzz_axis": "towards a neighbouring C"}}}, "structure": {"origin_choice": 2, "cell": {"a": 3.53, "c": 7.599}, "sites": [["Pu", "2c", 0.25, 0.25, 0.3325], ["Fe", "2a", 0.75, 0.25, 0], ["C", "2c", 0.25, 0.25, 0.646], ["C", "2c", 0.25, 0.25, 0.8343]], "relaxed_in": "r²SCAN", "starting_structure": "a calculated one from the Materials Project"}, "ground_state": {"method": "r²SCAN", "program": "dft", "energy_above_hull_meV_per_atom": 90, "magnetic_order": "antiferromagnetic"}, "notes_on_the_results": {"notes": ["In 10²¹ V/m², Vzz comes out as −12.5 (asymmetry 0.77) at Pu. That isn't given as a value, since the f shell may be partly filled, and this calculation can't be relied on for which of its orbitals are filled.", "By Löwdin's projections, C1's p orbital along the axis of Vzz holds 1.04 electrons, and the two across it 1.03 each on average; C2's p orbital along the axis of Vzz holds 1.14 electrons, and the two across it 1.11 each on average. These counts move charge from anions to cations, so they compare only between sites with like neighbours, and to about 0.03 electron. In our tests an imbalance of under 0.2 electron followed the gradient poorly.", "At Fe, a coarser mesh of k-points may change the gradient by up to a quarter, or by 0.04 × 10²¹ V/m² where it is small.", "Where the asymmetry is near 1, Vzz's sign and axis say little.", "The remaining notes are on the crystal's structure and ground state.", "Another structure of this formula, one built by analogy in space group Amm2, lies 20 meV per atom below the crystal.", "In its magnetic order, a distortion strains the crystal by up to 2.0% and shifts atoms by up to 0.04 Å, which is averaged out in the structure that is given."]}, "run_times": {"this_property": ["r²SCAN single point with electric field gradients, 2 runs (16 atoms, spin-polarised): 48 s (480 k-points) and 78 s (1,008 k-points) on 16 vCPUs (AMD EPYC).", "r²SCAN single point (16 atoms, 480 k-points, spin-polarised): 63 s on 16 vCPUs (AMD EPYC).", "Together these used 50 vCPU-minutes."]}}